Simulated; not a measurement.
{"formula": "KSrAsO4·8H2O", "space_group": "I4_1md", "property": "refractive index and optical absorption", "method": {"name": "r²SCAN by independent particles, moved to HSE06's gap, without excitons, local fields, phonons or spin–orbit coupling", "program": "dft", "known_error": "In our tests on 54 crystals with direct gaps over 1.2 eV, it missed the refractive index measured below the gap by 3% on average, while Abbe numbers were about a quarter too high, and absorption near the edge was often only half the measured."}, "notes": ["The onsets share the error of HSE06's gap. In our tests on 19 crystals other than halides to which it gave over 6 eV, HSE06 missed the measured gap, mostly an edge of absorption, by 0.65 eV on average, and was usually too narrow.", "The remaining notes are on the crystal's structure and ground state.", "The gap in r²SCAN is typically 20 to 30% too narrow, by our tests."], "values": {"refractive_index_at_long_wavelengths": 1.51, "electronic_permittivity": 2.28, "refractive_index_at_589_nm": 1.52, "refractive_index_at_589_nm_by_polarisation": {"across c": 1.52, "along c": 1.51}, "birefringence_at_long_wavelengths": 0.009, "birefringence_at_589_nm": 0.01, "abbe_number": 69, "onset_of_direct_absorption_at_1_per_μm_eV": 7.06, "onset_above_band_gap_eV": 0.71, "onset_of_direct_absorption_at_10_per_μm_eV": 7.42, "direct_absorption_at_589_nm_per_μm": 0, "efficiency_of_an_ideal_solar_cell_0.5_μm_thick_by_direct_absorption_percent": 0.0}, "structure": {"cell": {"a": 7.108, "c": 23.53}, "sites": [["K", "4a", 0, 0, -0.0002], ["Sr", "4a", 0, 0, 0.1596], ["H", "16c", 0.1095, 0.3543, 0.074], ["H", "16c", 0.1099, 0.1412, 0.3465], ["H", "16c", 0.1696, 0.2289, 0.6759], ["H", "16c", 0.1743, 0.2929, 0.7385], ["As", "4a", 0, 0, 0.5828], ["O", "8b", 0, 0.1981, 0.623], ["O", "8b", 0, 0.219, 0.3375], ["O", "8b", 0, 0.2831, 0.0872], ["O", "8b", 0, 0.3013, 0.7929], ["O", "16c", 0.2313, 0.2576, 0.4559]], "relaxed_in": "r²SCAN", "starting_structure": "a calculated one from the Materials Project"}, "ground_state": {"method": "r²SCAN", "program": "dft", "energy_above_hull_meV_per_atom": 0, "magnetic_order": "none"}, "notes_on_the_results": {"notes": ["Every transition is moved up by 1.22 eV, which makes the least direct gap 6.34 eV, as in HSE06. That is also its band gap.", "The transition across r²SCAN's least direct gap, at Γ, is forbidden or nearly so: its Kane energy 2|p|²/m is under 0.01 eV. The first transition at that point whose mean Kane energy is 1 eV or more lies 0.70 eV higher.", "Direct absorption that is under 1 per μm, but can still matter in a thick piece, begins at the least direct gap of 6.34 eV.", "Some polarisation reaches 1 per μm at 7.04 eV, and at 7.17 eV all of them do, a spread of 0.13 eV. By axis, it is first reached at 7.17 eV across c and 7.04 eV along c.", "Up to 13 eV, the mean ε₂, smoothed, has peaks of 1.6 at 8.4 eV, 1.4 at 10.2 eV and 2.4 at 11.8 eV."]}, "run_times": {"this_property": ["HSE06 single point with band energies (62 atoms, 9 k-points, bands at 4 k-points): 78 s on 16 vCPUs (AMD EPYC).", "r²SCAN single point with independent-particle optics, 2 runs (62 atoms, 32 k-points): 27 s (1 k-point for the optics, 110 empty bands) and 3.6 min (156 empty bands) on 16 vCPUs (AMD EPYC).", "Together these used 85 vCPU-minutes."]}}